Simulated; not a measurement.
{"material": "amorphous Zr₅₁B₂₀Si₁₅P₁₄", "nominal_atomic_percent": {"B": 20.0, "P": 14.0, "Si": 15.0, "Zr": 51.0}, "how_its_cells_were_made": "The learned potential PET-MAD-S 1.6 cooled 6 melts of about 100 atoms (starting temperature 3800 to 4200 K) at 100 to 110 K/ps, with its pressure corrected to DFT's, to 45% of their starting temperature, and then to 300 K in a few ps. VASP, in r²SCAN at one k-point, without spin, then relaxed each glass's atoms and volume at 0 K. So fast a quench leaves more disorder than a real glass has, and the composition may really crystallise or unmix.", "cell": "Number 2 of 6. One cell's values scatter about the glass's.", "atoms_in_the_cell": {"B": 20, "P": 14, "Si": 15, "Zr": 51}, "structure": {"method": "A learned potential's quench, relaxed in r²SCAN by VASP.", "cubic_cell_side_angstrom": 11.982, "positions_angstrom": {"B": [[5.09, 5.26, 2.61], [10.93, 2.59, 0.02], [2.91, 11.64, 9.9], [10.11, 5.57, 11.79], [4.56, 4.16, 3.74], [5.99, 9.74, 9.06], [6.46, 1.83, 1.05], [4.47, 9.57, 8.31], [8.22, 11.7, 11.68], [2.79, 8.82, 8.73], [10.61, 1.82, 9.08], [7.85, 3.95, 5.05], [11.58, 2.38, 10.41], [6.94, 0.13, 0.82], [0.15, 1.03, 9.28], [3.04, 10.52, 8.62], [0.11, 4.78, 5.61], [10.96, 3.82, 6.29], [2.79, 7.32, 5.45], [1.67, 8.49, 5.25]], "P": [[9.61, 6.76, 4.44], [5.15, 9.08, 4.17], [5.07, 5.06, 6.99], [2.32, 11.96, 5.0], [6.63, 2.01, 7.89], [2.5, 2.82, 6.9], [7.41, 3.31, 0.07], [10.99, 9.12, 7.69], [7.52, 8.12, 0.91], [8.94, 0.91, 8.87], [4.51, 2.34, 10.13], [11.04, 11.82, 1.84], [10.33, 9.58, 11.11], [3.22, 10.13, 1.15]], "Si": [[2.98, 5.23, 11.73], [7.56, 10.46, 4.14], [0.56, 5.74, 9.19], [1.88, 11.3, 11.64], [10.0, 4.17, 1.24], [2.54, 2.38, 1.36], [8.49, 5.65, 8.86], [8.58, 7.93, 7.93], [0.84, 4.12, 3.86], [0.87, 6.99, 1.48], [4.66, 0.36, 5.76], [4.82, 6.23, 10.55], [8.17, 2.09, 4.45], [6.41, 10.76, 10.96], [11.2, 9.7, 3.21]], "Zr": [[2.62, 4.96, 5.71], [3.16, 2.27, 4.0], [1.2, 7.56, 7.38], [6.25, 4.22, 9.16], [7.77, 5.79, 11.89], [10.06, 7.06, 1.75], [11.95, 2.31, 2.11], [5.0, 11.93, 8.59], [9.48, 9.11, 5.49], [1.6, 11.79, 2.48], [8.92, 1.55, 1.34], [0.3, 1.97, 5.37], [7.03, 1.37, 10.5], [9.0, 3.0, 7.04], [1.96, 7.38, 10.74], [0.26, 9.46, 0.74], [7.63, 0.13, 6.39], [2.71, 5.19, 2.37], [6.89, 7.93, 10.14], [10.45, 7.23, 10.11], [3.1, 4.47, 9.1], [4.42, 0.45, 0.17], [0.24, 3.33, 8.19], [0.32, 4.58, 11.61], [9.96, 0.13, 4.17], [0.42, 10.33, 5.53], [4.95, 6.51, 4.71], [0.3, 6.88, 4.22], [4.36, 7.19, 8.03], [10.03, 4.23, 4.11], [7.01, 3.96, 2.77], [6.43, 9.25, 6.65], [9.48, 3.57, 10.4], [10.82, 11.96, 7.51], [3.45, 9.72, 6.18], [5.75, 9.97, 1.78], [10.64, 0.24, 11.13], [4.03, 9.56, 10.67], [5.78, 3.0, 5.68], [10.54, 6.08, 7.02], [4.88, 3.64, 0.45], [2.06, 0.52, 7.67], [5.01, 7.0, 1.15], [8.87, 10.31, 1.61], [8.62, 10.36, 9.3], [7.55, 5.98, 6.22], [0.72, 10.22, 9.43], [7.34, 7.72, 3.48], [1.96, 1.83, 10.7], [6.3, 0.68, 3.21], [2.75, 8.51, 3.11]]}}, "density": {"method": "The volume that VASP's r²SCAN gave after the learned potential's quench.", "known_error": "Against 31 measured amorphous metals it was 3% high on average, and its root-mean-square error in a change was 9%.", "g_per_cm3": 5.52}, "resistivity": {"method": "Calculated by the Kubo–Greenwood formula, in r²SCAN without spin, by our plane-wave PAW DFT code, at 500 eV on a shifted 3×3×3 mesh. The formula's delta function is broadened to a half-width of 0.1 eV at 1/e of its height. The conductivity is averaged over the axes. The structure is VASP's relaxed one, with no thermal motion, so the temperature enters only by the Fermi function. Spin–orbit coupling, localisation beyond the cell, and a real sample's impurities, voids and surfaces are left out.", "known_error": "It narrowly missed our bar on 93 measured amorphous metals with under 40% of Mn, Fe and Co. It was about 10% low on average, and the root-mean-square error of the logarithm was 26% (32% among films), against 53% for one constant. By a split made afterwards, the 71 that are based on transition metals give 21% against 28%, with 83% of clearly different pairs in the right order, where our bar is 85%. All ten that measure over 300 µΩ cm came out at 0.4 to 0.7 of that. Only one of the 93 held nitrogen, and none was a boride or phosphide of an early transition metal.", "cautions": ["Some of these results are doubtful; see the notes after them."], "at_300_k_microohm_cm": 244.0, "at_other_broadenings_microohm_cm": {"0.05 eV": 273.0, "0.2 eV": 222.0, "0.4 eV": 216.0}, "notes_on_the_results": {"cautions": ["In this cell, the program found no broadening at which the conductivity is level at 300 K.", "The ten checked alloys that were calculated at over 200 µΩ cm came out at 0.5 to 1.4 of their measured values, and mostly too low."]}}, "density_of_states": {"method": "Our sums over the same levels, in r²SCAN without spin, by our plane-wave PAW DFT code, each broadened by exp(−x²/s²) with s = 0.15 eV, and counting both spins.", "known_error": "It wasn't checked against measurements. A measured Sommerfeld coefficient is larger than the bare one, by the electrons' coupling to vibrations and spins.", "at_the_fermi_level_per_ev_and_atom": 0.47}, "run_times": ["r²SCAN ground state and Kubo–Greenwood sums in our DFT code (100 atoms): 145 s on 16 vCPUs (AMD EPYC)."]}